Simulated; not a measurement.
{"formula": "RbI", "space_group": "Fm-3m", "property": "relaxed structure and ground state", "method": {"name": "vdW-DF-cx", "program": "VASP 6.6.1", "in_general": "The crystal is relaxed with density functional theory in VASP, a plane-wave PAW code, using vdW-DF-cx, a nonlocal van der Waals functional, with spin. DFT starts from a learned potential's guess (PET-MAD or PET-OMat) where that lies near the starting structure, and from the starting structure too where the guess goes far. A few collinear magnetic orders are tried wherever a moment survives, and the relaxation keeps the starting symmetry unless such an order lowers it. All this is at 0 K, for perfectly ordered crystals, without zero-point energy, spin–orbit coupling or a Hubbard U. VASP gives the energies, forces and stresses, and our own optimiser moves the atoms and the cell, with the stress corrected for the finite cutoff.", "caveats": ["Spin–orbit coupling, which is left out, may narrow this gap. In our tests on 207 iodides, pooled over methods from PBE and r²SCAN to hybrids and G₀W₀, it took 0.2 eV off the gap in the median, and up to 0.5."]}, "values": {"volume_Å3_per_atom": 49.44, "density_g_per_cm3": 3.57, "formation_energy_eV_per_atom": -1.53, "band_gap_eV": 3.95, "least_direct_gap_eV": 3.95, "magnetic_order": "none"}, "structure": {"cell": {"a": 7.34}, "sites": [["Rb", "4a", 0, 0, 0], ["I", "4b", 0.5, 0.5, 0.5]], "relaxed_in": "vdW-DF-cx", "starting_structure": "a measured one from the Crystallography Open Database", "before_relaxation": {"space_group": "Fm-3m", "cell": {"a": 7.329}, "sites": [["Rb", "4a", 0, 0, 0], ["I", "4b", 0.5, 0.5, 0.5]]}}, "measured": ["Measured at an unlisted temperature: a = 7.342 Å (Wyckoff, Crystal Structures, volume 1, 1963; COD 9008710). The relaxed volume is 0.1% smaller.", "The calculation began from the structure of COD 9009738 (the Crystallography Open Database).", "That cell is probably in kX units, and so 0.2% too short, which makes its volume 0.6% too small."], "notes_on_the_results": {"notes": ["Relaxed RbI: space group Fm-3m, 2 atoms in the primitive cell, 49.44 Å³ per atom, 3.57 g/cm³", "Neighbours: Rb has 6 I at 3.67 Å [RbI₆ octahedron]. I has 6 Rb at 3.67 Å.", "Formation energy: −1.530 eV per atom, from bcc Rb (space group Im-3m) and solid I₂ (space group Cmce).", "Magnetism: no moments survive from a start with parallel spins.", "Band gap (vdW-DF-cx): 3.95 eV, direct, at Γ. Spin–orbit coupling, which is left out, may narrow this gap. In our tests on 207 iodides, pooled over methods from PBE and r²SCAN to hybrids and G₀W₀, it took 0.2 eV off the gap in the median, and up to 0.5."]}, "run_times": {"this_calculation": ["VASP, vdW-DF-cx single point (2 atoms, 4×4×4 k-mesh, spin-polarised, light settings): 19 s on 16 vCPUs (Intel Xeon).", "The learned potential PET-OMat, finite-difference Hessian to precondition DFT's relaxation, 2 runs (2 atoms): 7 s each on 4 vCPUs (AMD EPYC).", "VASP, vdW-DF-cx relaxation, 2 runs (2 atoms, 3 steps): 44 s (4×4×4 k-mesh) and 44 s (6×6×6 k-mesh) on 16 vCPUs (AMD EPYC).", "VASP, vdW-DF-cx single point with band energies (2 atoms, 5×5×5 k-mesh, bands at 31 k-points): 19 s on 16 vCPUs (AMD EPYC).", "Together these used 35 vCPU-minutes."]}}